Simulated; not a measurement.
{"film": "amorphous In–Zn oxide (In:Zn = 1:3)", "defect": "one added H", "method": "Plane-wave PAW DFT in VASP 6.6.1, with the potentials In_d, Ga_d_GW, Zn, O and H, at 450 eV, in a periodic amorphous cell of about 72 metal atoms, made self-consistent at the one k-point (¼, ¼, ¼). Each run begins with a rough one in PBEsol, which in a charged cell gives a BRMIX warning, as it starts from neutral atoms. Every run is a single point at a structure that r²SCAN relaxed in our DFT code, in a cell that a learned potential had quenched. A defect's structure is a minimum from a search about one site. It needn't be the lowest there, nor its charge the stable one. The cell has one defect for about 100 O, and a uniform background cancels any charge. Its O are matched to the perfect film's by the least movement, which also names any vacant site, and a distance from the defect is from the nearest of that site and its H. r²SCAN and LAK are meta-GGAs, and HSE06 is a screened hybrid. A quadrupole coupling, as NMR sees it, is C_Q = eQV_zz/h, where V_zz is the largest principal value in size of the electric field gradient at the nucleus, with the atoms at rest and no spin. η is that tensor's asymmetry, from 0 to 1, and near 1 the sign of C_Q means little. Q is 2.85783 for ²H, −25.58 for ¹⁷O, 772 for ¹¹⁵In, 107 for ⁷¹Ga and 122 for ⁶⁷Zn, in mb (Pyykkö, Mol. Phys. 116, 1328, 2018), the last good to 8%. The cores are frozen, so their polarisation is left out. The atoms described are any H, any hydroxyl's O, the nearest metal to any H on metal and, where electrons are trapped, the nearby metal or pair of metals whose spheres gain most s electrons in r²SCAN. Beside an H, those must also match the metals that hold the electrons in our DFT code. If that leaves no O or no metal, the most changed one is added, which is that within 4 Å whose 1s level the defect moves most, up or down. In, Ga and Zn count as bonded to O within 2.65, 2.35 and 2.5 Å, and to H within 2.45, 2.2 and 2.25, and H to O within 1.3.", "film's_making": "The film is modelled by 7 cubic, periodic and stoichiometric cells of 153 atoms, with no surface and no hydrogen of their own. A learned potential cooled each from a melt, at 30 K/ps from 1,900 to 700 K, at no pressure. Most compositions were cooled more slowly, but those like this one then tend to crystallise. 3 more of this film's cells were dropped for beginning to crystallise. r²SCAN relaxed the cells to zero pressure, though a cube keeps a shear stress of about 1 GPa, and aged them: it put a vacancy (neutral, and +2) or a proton at each O, or a hydride beside each metal atom, relaxed, undid that and relaxed again, and kept any form that was over 0.04 eV lower with no O–O or metal–metal bond. A wider search can still find lower ones. A sputtered or ALD film isn't made so, and its structure may differ.", "known_errors": "Against PySCF's r²SCAN with all electrons in 11 small molecules, the gradients at In, Ga and Zn were on average 10 to 12% too small with the usual potentials, and 2 to 4% with semicore ones, which free the next s and p shells. With either they were about 4% too small at O, and 3% too large at H. In four cells of amorphous InGaZnO₄, semicore potentials raised In's by 10%, Ga's by 9% and Zn's by 4%. No value here is corrected for that. In five defects' cells with the usual potentials, a cutoff of 600 eV or four k-points moved an element's in r²SCAN by under 1% on average. No larger cell was tried, and no second code has repeated a film.", "lab_check": "Against seven measured couplings of Zn, Ga and O in crystalline oxides and hydroxides, r²SCAN's median miss was 20%, which misses our bar of 15%, LAK's 20% and HSE06's 18%. r²SCAN's were 20 to 26% too small at three Ga, 43% at the one Zn, and up to 17% too large at three O. With semicore potentials, which we tried afterwards, its median miss was 18%. We found none at In or H, or in a film.", "series": "Quadrupole couplings: added H atoms in amorphous In–Zn oxide (In:Zn = 1:3)", "cell": {"name": "cell 5, site 72", "atoms_with_no_defect": "In18 Zn54 O81", "side_Å": 12.4, "film's_density_g/cm³": 6.03}, "charge": "−1", "hydrogen_is": "H on metal", "atoms_within_4_Å_of_the_defect_or_described_below,_by_their_numbers_in_this_cell,_xyz_in_Å": "H 153: 0.00 0.00 0.00; Zn 50: -0.65 -0.49 1.41; Zn 71: 1.47 0.05 -0.81; O 103: 0.45 1.41 -1.95; O 72: -1.21 1.47 2.01; Zn 56: -1.54 1.64 -1.62; O 147: -1.99 -1.81 0.79; O 127: 0.69 -1.38 2.53; O 110: 2.93 -0.34 0.55; O 92: 1.61 -1.28 -2.21; Zn 67: -1.39 -2.57 -0.92; Zn 59: -0.48 3.02 0.94; O 142: 0.42 -3.17 -0.09; O 144: -3.26 0.66 -1.00; Zn 23: 1.30 -2.91 1.52; O 113: 1.45 3.20 0.40; Zn 53: 0.21 0.22 -3.57; Zn 58: -3.57 -0.77 0.28; In 3: 2.55 -0.49 2.65; Zn 37: 0.09 1.47 3.45; O 136: -1.51 3.44 -0.74; O 75: 2.05 1.46 2.92; Zn 28: 1.76 -3.08 -1.52; O 78: 3.26 1.39 -1.58; In 5: 1.96 2.99 -1.62", "about_this_form": ["This form came from a search for H on metal, which usually isn't the lowest at this charge: in r²SCAN a hydroxyl beside a metal–metal bond is often lower.", "The film doesn't go back once this defect is undone, so its changes include a lasting rearrangement."], "nuclei": [{"nucleus": "²H of atom 153", "is": "an H on metal", "neighbours_(and_how_many_O_each_metal_has)": "Zn at 1.63 Å (3 O), Zn at 1.68 Å (4 O); nearest O at 2.45 and 2.77 Å", "C_Q_MHz": {"r²SCAN": 0.082, "LAK": 0.084, "HSE06": 0.085}, "η": {"r²SCAN": 0.19, "LAK": 0.19, "HSE06": 0.19}}, {"nucleus": "¹⁷O of atom 92", "is": "the most changed O within 4 Å", "neighbours_(and_how_many_O_each_metal_has)": "Zn at 1.91 Å (4 O), Zn at 1.93 Å (4 O), Zn at 1.93 Å (4 O), Zn at 2.46 Å (5 O)", "from_the_defect_Å": 3.02, "in_the_perfect_film": "Zn at 1.98 Å (4 O), Zn at 1.98 Å (4 O), Zn at 2.06 Å (4 O), Zn at 2.11 Å (4 O)", "moved_from_there_Å": 0.22, "in_the_perfect_film_in_r²SCAN": {"C_Q_MHz": -2.2, "η": 0.72}, "C_Q_MHz": {"r²SCAN": 1.98, "LAK": 1.87, "HSE06": 2.03}, "η": {"r²SCAN": 0.82, "LAK": 0.83, "HSE06": 0.81}}, {"nucleus": "⁶⁷Zn of atom 50", "is": "the nearest metal to an H on metal", "neighbours": "O at 1.97, 1.98 and 2.12 Å; H at 1.63 Å; nearest metal Zn at 2.93 Å", "from_the_defect_Å": 1.63, "in_the_perfect_film": "O at 1.94, 1.96, 1.98 and 2.05 Å; nearest metal Zn at 2.94 Å", "moved_from_there_Å": 0.42, "in_the_perfect_film_in_r²SCAN": {"C_Q_MHz": 13.8, "η": 0.34}, "C_Q_MHz": {"r²SCAN": 12.1, "LAK": 12.3, "HSE06": 12.4}, "η": {"r²SCAN": 0.3, "LAK": 0.31, "HSE06": 0.32}}], "other_atoms_within_4_Å": {"columns": "the atom (and its neighbours), its distance from the defect in Å, C_Q in MHz in the perfect film in r²SCAN, the same here in r²SCAN, LAK and HSE06, and η here in r²SCAN", "rows": ["Zn 71 (4 O and 1 H, was 4 O) 1.68 25.6 18.0 18.2 18.2 0.12", "O 103 (InZn3, was Zn3) 2.45 3.38 2.39 2.31 2.54 0.81", "O 72 (Zn4) 2.77 -1.50 1.88 1.80 1.94 0.19", "Zn 56 (4 O) 2.77 13.5 30.5 31.2 30.8 0.16", "O 147 (Zn4) 2.81 -2.34 -1.88 -1.83 -1.90 0.80", "O 127 (InZn2) 2.97 -4.88 4.06 3.88 4.19 0.77", "O 110 (InZn3) 3.00 1.19 1.21 1.10 1.29 0.51", "Zn 67 (4 O) 3.06 25.9 24.5 25.0 24.8 0.49", "Zn 59 (4 O) 3.19 13.0 11.6 11.9 11.9 0.48", "O 142 (Zn4) 3.20 -2.80 -3.07 -3.01 -3.11 0.94", "O 144 (Zn4) 3.47 -1.81 -2.26 -2.14 -2.35 0.24", "Zn 23 (3 O, was 4 O) 3.53 36.2 55.4 56.3 56.2 0.28", "O 113 (InZn3) 3.54 3.18 2.58 2.42 2.68 0.70", "Zn 53 (5 O, was 4 O) 3.59 -11.4 -25.1 -25.8 -26.2 0.36", "Zn 58 (4 O) 3.66 21.0 19.1 19.5 19.6 0.87", "In 3 (4 O) 3.71 285 230 228 245 0.77", "Zn 37 (4 O) 3.75 17.9 20.6 21.0 21.1 0.70", "O 136 (InZn3) 3.83 -2.09 -1.79 -1.79 -1.73 0.72", "O 75 (InZn3) 3.85 1.62 2.01 1.89 2.11 0.88", "Zn 28 (4 O) 3.85 14.7 14.6 14.9 14.9 0.92", "O 78 (InZn3) 3.88 1.65 2.31 2.17 2.42 0.05", "In 5 (5 O, was 4 O) 3.93 -202 -216 -213 -228 0.08"]}, "run_times": ["r²SCAN ground state, with core levels and field gradients, in VASP, 2 runs (153 to 154 atoms): 512 to 571 s each on 16 vCPUs (AMD EPYC).", "LAK ground state, with core levels and field gradients, in VASP (154 atoms): 707 s on 16 vCPUs (AMD EPYC).", "HSE06 ground state, with core levels and field gradients, in VASP (154 atoms): 2,113 s on 16 vCPUs (Intel Xeon)."]}